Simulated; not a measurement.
{"formula": "Ag2SiS3", "space_group": "Cc", "property": "piezoelectric response", "method": {"name": "r²SCAN, from the Berry phases and stresses of strained cells, the Born charges and the vibrations at Γ, at 0 K", "program": "dft", "known_error": "In our tests of r²SCAN on three crystals like wurtzite, d₃₃ was 2 to 20% from the measured one, and a soft crystal's coefficients, or those whose electrons' and atoms' parts largely cancel, can be much further off."}, "notes": ["The coefficients are the independent ones of one domain, in Voigt's notation, with x along a and y in the plane of a and b. e is for a held strain, and d for a free crystal. Both change sign in the inverted crystal.", "The remaining notes are on the crystal's structure and ground state.", "r²SCAN puts Cu's and Ag's filled d levels too high, so such a compound's gap is typically 0.6 to 1.1 eV too narrow, and can close."], "caution": "Some of these results are doubtful; see the notes after them.", "structure": {"cell": {"a": 6.601, "b": 12.344, "c": 6.428, "beta": 103.86}, "sites": [["Ag", "4a", 0, 0.0999, 0], ["Ag", "4a", 0.0319, 0.2621, 0.5146], ["Si", "4a", 0.4778, 0.0792, 0.4841], ["S", "4a", 0.1036, 0.4399, 0.3373], ["S", "4a", 0.1292, 0.282, 0.9156], ["S", "4a", 0.1543, 0.0806, 0.4098]], "relaxed_in": "r²SCAN", "starting_structure": "a calculated one from the Open Quantum Materials Database"}, "values": {"largest_longitudinal_e_C_per_m2": 0.41, "largest_longitudinal_d_pC_per_N": 13.3, "largest_shear_d_pC_per_N": 31.8, "size_of_hydrostatic_d_pC_per_N": null, "largest_longitudinal_g_mV_m_per_N": 149, "largest_thickness_coupling_k2_percent": 2.6, "largest_shear_thickness_coupling_k2_percent": 11.5, "largest_clamped_film_e31f_C_per_m2": 0.56, "largest_harvesting_figure_GPa": 3.7, "e_C_per_m2": {"e11": -0.32, "e12": 0.27, "e13": 0.17, "e15": -0.14, "e24": -0.27, "e26": 0.33, "e31": -0.25, "e32": 0.05, "e33": 0.25, "e35": -0.01}, "d_pC_per_N": {"d11": -10.1, "d12": 5.3, "d13": 3.5, "d15": -2.3, "d24": -11.2, "d26": 29.8, "d31": -9.7, "d32": 2.6, "d33": 5.8, "d35": 7.6}, "elastic_constants_GPa": {"C11": 68.8, "C12": 45.6, "C13": 41.3, "C22": 102, "C23": 49.2, "C33": 92.0, "C44": 14.1, "C55": 12.0, "C66": 9.7, "C15": 7.5, "C25": -6.6, "C35": -1.5, "C46": -3.6}}, "ground_state": {"method": "r²SCAN", "program": "dft", "energy_above_hull_meV_per_atom": 14, "magnetic_order": "none"}, "notes_on_the_results": {"notes": ["The longitudinal e is largest in size along (x, y, z) = (0.96, 0.00, 0.28), at −0.41 C/m². Of that, +0.58 comes from the electrons with the atoms held, and −0.99 from the atoms' shifts.", "A plate's most nearly longitudinal thickness vibration has a coupling k² of up to 2.6%, with the plate's normal along (x, y, z) = (0.97, 0.00, 0.25). Along it, the static permittivity with the cell held is 9.2, and the stiffness against stretching is 75 GPa. A shear thickness vibration's k² is up to 11.5%, with the normal along b. Its motion is along (x, y, z) = (−0.56, 0.00, 0.83), with an e of 0.40 C/m² in size and a stiffness at zero field of 16.1 GPa. The static permittivity along that normal is 8.9.", "In a film that its substrate holds in the plane, the transverse coefficient e₃₁,f, which is the charge on its faces for a stretch in the plane, is up to 0.56 C/m² in size, with the film's normal along (x, y, z) = (0.95, 0.00, 0.32). With that normal, e₃₁,f is +0.56 C/m² for a stretch along (x, y, z) = (0.00, 1.00, 0.00), against +0.41 for one across that. Of the +0.56, −0.66 comes from the electrons with the atoms held, and +1.22 from the atoms' shifts. The harvesting figure e₃₁,f²/ε is up to 3.7 GPa, with the normal along (x, y, z) = (0.95, 0.00, 0.31), where the film's relative permittivity is 9.5.", "In size, the largest longitudinal d is 13.3 pC/N, along (x, y, z) = (−0.50, 0.82, 0.27). The largest voltage coefficient g of a plate with electrodes on its faces, which is d over the free crystal's permittivity, both along its normal, is 149 mV m/N, along (x, y, z) = (−0.51, 0.81, 0.28). The largest shear coefficient of any cut is 31.8 pC/N in size, with the field along b, and the shear in a plane that contains the field. The hydrostatic coefficient is too unsure to count as a result, since a small error in the forces would change it by more than a quarter.", "Those oversensitive figures came out as follows: the hydrostatic coefficient 1.9 pC/N.", "The remaining notes are on the crystal's structure and ground state.", "Started from a learned potential's guess instead, DFT relaxes the crystal into another form, with space group Cc and 20.89 Å³ per atom, which is 10 meV per atom lower.", "Another structure of this formula, one from the Materials Project in space group P2_1/c, lies 11 meV per atom below the crystal."]}, "run_times": {"this_property": ["r²SCAN DFPT Γ-point phonons, permittivity and Born charges with their ground state (12 atoms, 80 k-points, further k-points of its own for the field's response): 81 s on 16 vCPUs (AMD EPYC).", "r²SCAN single point with Berry-phase polarisation, 5 runs (12 atoms, 5×5×5 k-mesh): 22 to 28 s each on 4 vCPUs, summing to 2.0 min.", "r²SCAN single point with Berry-phase polarisation, 4 runs (12 atoms, 5×5×5 k-mesh): 12 to 21 s each on 16 vCPUs (AMD EPYC), summing to 61 s.", "Together these used 46 vCPU-minutes."]}}